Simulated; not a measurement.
{"defect": "a dangling bond on Si, backed by three Si", "passivant": "F", "place": "0.7 Å into the Si from interface 1, the upper (001) face of Si under HfSiO₄", "stack": "HfSiO₄ on Si(001)", "series": ["one dangling bond's passivants (at H114, a dangling bond on Si, backed by three Si) in a stack of HfSiO₄ on Si(001), by the passivant", "F on the dangling bonds in a stack of HfSiO₄ on Si(001)"], "model": "The clean cell has 234 atoms and is 10.9 × 10.9 Å in the plane. It repeats 17 Å of Si and 16 Å of amorphous HfSiO₄, with no vacuum. The cell is a periodic stack of 17 Å of Si(001), at its own r²SCAN lattice in the plane, and 16 Å of amorphous HfSiO₄, of about 5.5 g/cm³. The channel's two faces have 24 Si–O and 4 Si–H bonds, and 2 Si–Si between their own atoms. The film has just enough oxygen to close every shell. The learned potentials NEP89 and PET-MAD melted the film and cooled it over about 160 ps, with restraints that kept the faces' chosen bonds, the layers and a small dipole, and kept it from crystallising. It was chosen from several such quenches for a clean gap and a weak field in the channel, in r²SCAN. r²SCAN made and undid 24 defects in it, to let it settle, and relaxed its atoms and its period. A real interface has many local structures, and this is only one model.", "method": "Plane-wave PAW DFT in our DFT code, with waves that fade out about a cutoff of 510 eV and end at 561, the one k-point (¼, ¼, ¼) and 0.01 eV of Gaussian smearing. The meta-GGA r²SCAN and the screened hybrid HSE06 each relaxed all the atoms, at a fixed lattice. The learned potential PET-MAD, which knows no charge, relaxed 11 starts of the bare defect and 40 with the passivant, and proposed their forms. Rough neutral single points, and then the relaxed states' orbitals, suggested which charges could be stable with the Fermi level between about -1.6 and 2.7 eV on HSE06's scale below. No charge past ±4 was tried, nor past ±2 in a cell that differs from the clean one only by an O atom or an added H. r²SCAN relaxed the likeliest forms, and any that were built by rule, with the charge +1, 0 or −1 when bare and 0 with the passivant. In each charge that the passivated one held, it also relaxed any new form among the lowest two that another learned potential found from those forms and 32 or more distortions. For the passivated defect that search had two rounds, whose starts and forms are counted together, repeats included. The second had more and other distortions, and handed up to twice as many forms to r²SCAN. HSE06 relaxed the lowest of them, and further starts. Each charge's lowest state was then solved again with a free spin and a search for lower electronic states. A charge counts only if it stays at the defect, and its periodic images are removed by this study's own solution of Komsa and Pasquarello's model for layered dielectrics. The single points are only of the charges that HSE06 holds. So small a cell can't show a shallow level. A layer's band edges are calculated apart, in the same functional on a k-mesh, and lined up by the potential at its inner atoms. They are the bulk material's, and lack a thin layer's confinement, though a monolayer's are those of the lone sheet. A crystal's have r²SCAN's shift from spin–orbit coupling, which nothing else has, and a glass's lie in the tails of its bands. No energy has vibrations or temperature.", "known_errors": "Against 10 measured activation energies of H₂'s reaction with dangling bonds and of the H's loss, with zero-point terms, HSE06 was 0.35 eV off on average (16% of their size). That missed our marks, but beat predicting no change between like cases. The others' mean misses were: HISS 0.36 eV (17%), r²SCAN 0.39 eV (18%). At the Si and Ge of a channel, its barriers counted from H₂ in the gas were on average 0.33 eV too low (21%), and its energies to free an H atom 0.48 eV too high (18%). Some of the measured barriers count from H₂ dissolved in the oxide, which could move that first error by 0.1 eV (6%) either way. Those are all in Si, SiGe, SiC or SiO₂, and no other material's, passivant's or step's energy was checked. r²SCAN's anharmonic X–H stretches were on average 2.6% from 12 measured ones, some of them on free surfaces. That failed our check, as it did no better between like cases than predicting no change. Against 10 measured levels of dangling bonds at Si and SiC under SiO₂, HSE06 was 0.58 eV off on average (28% of the gap). That failed our check, as it did no better between like cases than predicting no change. On Si its +1/0 levels were on average 0.31 eV too low (28%), and its 0/−1 levels 0.13 eV too high (12%). On SiC those of a C adatom over a second-layer C, which may not be the measured centre, were 2.01 eV too high (62%). Against 46 measured levels of main-group defects in bulk crystals, placed in the middle of such stacks' channels, HSE06 gave a value for 43, and was 0.13 eV off on average (7% of the gap). That missed our marks, but beat predicting no change between like cases. Against 24 measured levels of transition metals placed likewise, HSE06 was 0.18 eV off on average (13% of the gap). That passed our check. Against 9 measured levels in insulators, which are less surely assigned, HSE06 gave a value for 7, and was 0.54 eV off on average (8% of the insulator's calculated gap), mostly too low. That missed our marks, but beat predicting no change between like cases. Against 36 measured valence offsets at insulators, HSE06 was 0.73 eV off on average (36% of their size), mostly too low. That missed our marks, but beat predicting no change between like cases. HSE06's isotropic hyperfine couplings were a median of 22% from 9 measured ones. That missed our marks, but beat predicting no change between like cases. A 4×4 k-mesh moved r²SCAN's formation energies of seven defects by up to 0.03 eV (about 1%) in a stack on Si that is 12 Å wide, and a Si vacancy's by 0.18 eV (about 5%) in one of 11 Å. The search for forms had one round unless the method says two, and it can miss a lower one, above all in a glass. After one round, a harder search put some charge over 0.1 eV lower in r²SCAN in 18 of 70 random defects, by 0.55 eV on average (19% of those formation energies) and up to 1.3. After two, a third round did so in 8 of 50 others, by 0.47 eV on average (23% of those formation energies) and up to 1.0. A state with fewer than two unpaired electrons had our DFT code's light search for lower electronic states, and its standard one lowered none of 180 such states. In 139 defects, VASP's r²SCAN levels on the same structures differed by 0.02 eV on average (0.8% of the first layer's HSE06 gap). In 73 cases drawn at random, a wider search from another seed found a passivated form over 0.1 eV lower in r²SCAN for 21, by up to 3.44 eV (74% of its binding energy). In 69 cases, VASP's r²SCAN binding energy on the same structures differed by 0.03 eV on average (0.5%).", "notes": ["The stack was built round an H atom at this site, so a larger passivant may have less room than one that was there as the insulator grew.", "In each charge the search preferred forms in which the passivant stays as a cap on that atom. One with other bonds can be lower.", "The lone interstitial: In HSE06's charge +1 it brings the new bonds Si41–F235 and Si50–F235. In HSE06's charge −1 it brings the new bond Si26–F235.", "With the passivant: No other charge was run, as no form had an orbital at the defect that could take one in that range. This cell can't show a shallow level.", "With the passivant: The defect may have further levels in its own layer's wider gap, since a charge whose orbital lies in the bands of Si can't be kept on it here.", "The interstitial F that some binding energies count from isn't at the named place in every charge. In HSE06 its charge −1 lies 5.7 Å into the Si."], "conventions": "Edges, levels and orbitals count from each functional's own valence edge of Si, where that layer comes nearest to the bare defect, though a lone interstitial inside that layer counts from the edge at its own place. A built-in field makes that edge vary with depth, which moves any energy that changes the charge. A binding energy is what it takes to remove the passivant, and a reaction energy is negative where passivation gives energy off. An energy at an edge or at mid-gap has the Fermi level there in Si, and each defect in its lowest held charge. Atoms keep their numbers in the clean stack, added ones follow those, and z runs across the layers. Each near atom is at its periodic image nearest the defect, so a bond may cross the cell's edge. An IAO charge is an atom's charge in our DFT code's intrinsic atomic orbitals.", "band_edges_eV": {"HSE06": {"Si": {"valence": 0.0, "conduction": 1.13}, "amorphous HfSiO₄": {"valence": -2.76, "conduction": 3.14}}, "HISS": {"Si": {"valence": 0.0, "conduction": 1.41}, "amorphous HfSiO₄": {"valence": -3.17, "conduction": 3.57}}, "TASK": {"Si": {"valence": 0.0, "conduction": 1.0}, "amorphous HfSiO₄": {"valence": -2.51, "conduction": 3.2}}, "r²SCAN": {"Si": {"valence": 0.0, "conduction": 0.76}, "amorphous HfSiO₄": {"valence": -2.22, "conduction": 2.53}}, "G₀W₀ from HSE06, in the bulk crystal, on HSE06's scale, with no like correction to the defect's levels": {"known_error": "G₀W₀'s edges aren't shown to be better than the hybrids'. It has no vertex terms or vibrations, its gap of Si is 1.41 eV, or 26% over the 1.12 measured at room temperature, and a start from r²SCAN made seven crystals' gaps 6 to 15% narrower.", "Si": {"valence": -0.55, "conduction": 0.86}}}, "binding_energy_eV": {"against a free F atom": {"with both in charge 0": {"HSE06": 5.47, "HISS": 5.59, "r²SCAN": 5.6}, "at the valence edge": {"HSE06": 5.36, "HISS": 5.35, "r²SCAN": 5.6}, "at mid-gap": {"HSE06": 5.47, "HISS": 5.59, "r²SCAN": 5.6}, "at the conduction edge": {"HSE06": 5.27, "HISS": 5.48, "r²SCAN": 5.52}}, "against interstitial F, as found at one place 8.0 Å into the Si": {"at the valence edge, where HSE06 gives that the charge +1": {"HSE06": 2.19, "r²SCAN": 2.45}, "at mid-gap, where HSE06 gives that the charge +1": {"HSE06": 2.87, "r²SCAN": 2.83}, "at the conduction edge, where HSE06 gives that the charge −1": {"HSE06": 2.65, "r²SCAN": 2.79}}}, "reaction_energy_at_mid-gap_eV": {"exchanging atoms with F₂ molecules": {"HSE06": -4.69, "HISS": -4.94, "r²SCAN": -4.74}, "from HF, giving off 1/2 H₂": {"HSE06": -1.79, "HISS": -1.9, "r²SCAN": -1.93}}, "effect on the gap of Si": {"bare, it has a deep level in the gap; with the passivant, it is neutral across the gap": ["HSE06", "HISS", "r²SCAN"]}, "lowest_held_charges_as_the_Fermi_level_rises_through_that_gap": {"bare": {"HSE06": ["+1", "0", "−1"], "HISS": ["+1", "0", "−1"], "TASK": ["0", "−1"], "r²SCAN": ["0", "−1"]}, "passivated": {"HSE06": ["0"], "HISS": ["0"], "r²SCAN": ["0"]}}, "charge_transition_levels_eV": {"bare": {"+1/0": {"HSE06": 0.11, "HISS": 0.24, "TASK": -0.21, "r²SCAN": -0.16}, "0/−1": {"HSE06": 0.93, "HISS": 1.3, "TASK": 0.73, "r²SCAN": 0.67}}, "passivated": "No deep level was found."}, "agreement_of_the_functionals": {"spread_of_the_binding_energy_at_mid-gap": "0.13 eV, or 2% of HSE06's binding energy", "all_give_the_reaction_with_the_elements_one_sign": true, "all_give_one_effect_on_the_gap": true}, "bare_at_mid-gap_in_HSE06": [{"charge": "0", "net_spin_moment_mu_B": 1, "atoms": [{"atom": "Si103", "bonds_angstrom": {"Si92": 2.32, "Si93": 2.329, "Si104": 2.368}, "bond_angles_degrees": [108.1, 108.4, 116.0], "iao_charge": -0.03, "iao_charge_in_the_clean_stack": 0.06}], "largest_move_of_a_host_atom_angstrom": {"within 5 Å": 0.08, "beyond": 0.04}, "hirshfeld_spins": {"Si103": 0.57}, "hyperfine_couplings_MHz": [{"atom": "Si103", "isotope": "Si-29", "isotropic": -287.6, "principal_values": [-425.4, -218.8, -218.5]}, {"atom": "Si88", "isotope": "Si-29", "isotropic": -56.4, "principal_values": [-62.0, -54.7, -52.6]}, {"atom": "Si87", "isotope": "Si-29", "isotropic": -49.5, "principal_values": [-55.0, -47.9, -45.7]}, {"atom": "Si104", "isotope": "Si-29", "isotropic": -8.0, "principal_values": [-15.1, -5.4, -3.5]}], "localised_orbitals": [{"eV": -0.22, "spin": "up", "filling": 1.0, "share_on_the_near_atoms": 0.49, "largest_shares": {"Si103": 0.24, "Si88": 0.04}}, {"eV": 1.25, "spin": "down", "filling": 0.0, "share_on_the_near_atoms": 0.67, "largest_shares": {"Si103": 0.34}}], "included_correction_for_periodic_images_eV": 0.0}], "passivated_in_HSE06": [{"charge": "0", "net_spin_moment_mu_B": 0, "atoms": [{"atom": "F235", "bonds_angstrom": {"Si103": 1.599}, "iao_charge": -0.53}, {"atom": "Si103", "bonds_angstrom": {"F235": 1.599, "Si93": 2.335, "Si92": 2.34, "Si104": 2.385}, "bond_angles_degrees": [104.2, 107.6, 108.5, 108.6, 111.7, 115.6], "iao_charge": 0.61, "iao_charge_in_the_clean_stack": 0.06}], "new_bonds_angstrom": {"Si103–F235": 1.6}, "largest_move_of_a_host_atom_angstrom": {"within 5 Å": 0.11, "beyond": 0.03}, "included_correction_for_periodic_images_eV": 0.0, "near_atoms_angstrom": {"Si103": [0.18, 0.21, -0.75], "F235": [-0.18, -0.21, 0.75], "Si104": [1.85, 1.89, -0.51], "Si93": [1.12, -1.63, -1.84], "Si92": [-1.65, 1.19, -1.83], "O115": [2.12, 1.85, 1.11], "O135": [-1.24, -0.65, 2.98], "O209": [-1.4, 2.04, 2.78], "Si102": [2.86, -2.73, -0.58], "Si100": [-2.77, 2.84, -0.53], "Si127": [-2.05, 0.68, 3.43], "Si88": [2.36, -0.28, -3.34], "Si87": [-0.33, 2.56, -3.23], "Si96": [3.6, 1.14, -1.96], "Si95": [1.02, 3.82, -1.68], "O109": [-3.18, -2.73, 1.02], "Si85": [-0.36, -2.95, -3.14], "O215": [-0.46, -3.25, 2.9], "Si191": [-1.31, -2.09, 3.69]}}], "run_times": ["r²SCAN relaxation in our DFT code, 28 runs (233 to 235 atoms): 97 to 1,046 s each on 16 vCPUs (AMD EPYC, AMD EPYC 9755, Intel Xeon, Intel Xeon 6975P-C).", "search of the defect's forms with the learned potential PET-MAD, 5 runs (233 to 235 atoms): 216 to 410 s each on 16 vCPUs (AMD EPYC, Intel Xeon).", "r²SCAN single point with a search for lower states in our DFT code, 6 runs (233 to 235 atoms): 191 to 556 s each on 16 vCPUs (AMD EPYC, Intel Xeon, Intel Xeon Platinum 8488C).", "r²SCAN rough single points on the proposed forms in our DFT code, 6 runs (233 to 235 atoms): 68 to 213 s each on 16 vCPUs (AMD EPYC, AMD EPYC 9755, Intel Xeon, Intel Xeon 6975P-C).", "HSE06 relaxation in our DFT code, 5 runs (234 to 235 atoms): 419 to 2,429 s each on 16 vCPUs (AMD EPYC, AMD EPYC 9755, Intel Xeon 6975P-C, Intel Xeon Platinum 8488C).", "HSE06 single point with a search for lower states in our DFT code, 4 runs (233 to 234 atoms): 41 to 55 s each on one H200.", "HSE06 relaxation in our DFT code, 3 runs (233 atoms): 15 to 24 s each on one H200.", "HISS single point with a search for lower states in our DFT code, 3 runs (233 atoms): 66 to 104 s each on one H200.", "HISS single point with a search for lower states in our DFT code, 2 runs (234 atoms): 70 to 94 s each on one H100.", "TASK single point with a search for lower states in our DFT code, 4 runs (233 to 234 atoms): 209 to 631 s each on 16 vCPUs (AMD EPYC, Intel Xeon).", "r²SCAN relaxation in our DFT code, 2 runs (234 atoms): 12 to 14 s each on one H100.", "relaxations with a learned potential, and not DFT, 6 runs (234 to 235 atoms): 5 to 11 s each on one shared H100.", "r²SCAN single point with a search for lower states in our DFT code (234 atoms): 16 s on one H100.", "HSE06 relaxation in our DFT code (234 atoms): 19 s on one H100.", "HSE06 single point with a search for lower states in our DFT code (234 atoms): 50 s on one H100.", "HSE06 single point with a search for lower states in our DFT code, 3 runs (235 atoms): 935 to 1,485 s each on 32 vCPUs (AMD EPYC, Intel Xeon)."]}